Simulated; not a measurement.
{"material": "amorphous Sn₂₈Ga₂₇In₂₇Zn₁₈ oxide", "nominal_atomic_percent": {"Ga": 10.59, "In": 10.59, "O": 60.78, "Sn": 10.98, "Zn": 7.06}, "how_its_cells_were_made": "The learned potential PET-MAD-S 1.6 cooled 6 melts of about 100 atoms (starting temperature 3500 to 4300 K) at 77 to 94 K/ps, with its pressure corrected to DFT's, to 45% of their starting temperature, and then to 300 K in a few ps. VASP, in r²SCAN+rVV10 without spin, then relaxed each glass's atoms and volume at 0 K. Springs kept the hot anions from pairing. So fast a quench leaves more disorder than a real glass has, and the composition may really crystallise or unmix.", "cell": "Number 5 of 6. One cell's values scatter about the glass's.", "atoms_in_the_cell": {"Ga": 11, "In": 11, "O": 62, "Sn": 11, "Zn": 7}, "structure": {"method": "A learned potential's quench, last relaxed in r²SCAN+rVV10 by our DFT code.", "cubic_cell_side_angstrom": 10.862, "positions_angstrom": {"Ga": [[8.21, 5.9, 8.34], [6.23, 1.06, 9.11], [3.34, 4.24, 5.52], [9.99, 2.01, 0.9], [7.96, 3.03, 7.38], [10.14, 10.73, 5.0], [5.25, 6.29, 0.16], [0.52, 9.96, 0.5], [1.85, 9.1, 3.18], [7.98, 0.15, 6.6], [8.1, 10.68, 0.45]], "In": [[1.83, 1.58, 9.73], [2.13, 1.14, 6.04], [8.69, 5.44, 5.21], [6.6, 8.8, 9.42], [7.35, 3.47, 10.7], [4.14, 9.57, 0.74], [9.13, 5.2, 2.25], [4.44, 3.77, 8.49], [5.55, 2.14, 5.9], [4.25, 1.6, 3.01], [9.29, 7.64, 10.53]], "O": [[4.85, 10.69, 2.26], [3.51, 5.15, 7.13], [2.16, 7.73, 7.8], [8.42, 4.14, 8.96], [6.47, 1.74, 3.23], [8.43, 7.23, 4.25], [7.62, 9.72, 1.95], [7.65, 6.39, 6.73], [2.9, 8.2, 10.41], [8.03, 1.29, 8.29], [6.35, 4.93, 0.92], [8.3, 10.54, 4.63], [3.04, 8.89, 4.63], [10.0, 0.12, 0.97], [1.49, 3.91, 5.24], [5.13, 0.23, 4.99], [0.62, 9.64, 4.54], [2.82, 10.2, 6.95], [1.0, 1.63, 7.71], [10.62, 2.3, 9.94], [4.89, 7.74, 6.09], [10.28, 4.91, 3.89], [7.68, 1.88, 5.79], [3.19, 5.95, 4.55], [7.43, 6.91, 9.61], [8.6, 9.5, 9.92], [9.84, 2.41, 2.76], [0.84, 4.45, 8.19], [3.56, 5.75, 0.89], [9.76, 10.53, 6.83], [1.05, 5.29, 0.21], [6.28, 10.64, 10.38], [5.69, 6.32, 3.12], [5.34, 0.68, 7.57], [2.47, 1.49, 3.98], [4.63, 8.81, 8.43], [8.11, 1.7, 0.54], [5.61, 8.06, 0.34], [3.37, 0.09, 9.99], [5.71, 2.66, 9.77], [6.1, 8.71, 4.03], [1.07, 7.28, 2.79], [1.31, 2.3, 1.27], [2.93, 3.3, 9.92], [3.57, 2.61, 6.61], [0.1, 1.57, 5.07], [9.39, 4.06, 0.57], [4.89, 5.83, 9.24], [7.63, 4.27, 3.51], [0.32, 8.13, 0.31], [4.31, 3.25, 1.78], [9.32, 3.92, 6.49], [10.0, 6.31, 8.98], [0.79, 10.41, 9.52], [4.76, 3.55, 4.43], [6.93, 9.47, 6.96], [8.57, 6.91, 1.41], [6.21, 3.66, 7.22], [1.76, 4.37, 2.76], [3.42, 8.08, 2.21], [1.91, 10.13, 1.66], [0.55, 6.83, 5.8]], "Sn": [[5.7, 4.39, 2.81], [2.56, 3.96, 0.93], [4.89, 9.82, 6.56], [1.19, 5.81, 4.18], [0.86, 2.65, 3.45], [4.38, 7.54, 3.97], [10.54, 4.4, 9.77], [1.97, 7.06, 0.94], [4.09, 6.91, 7.75], [6.57, 10.58, 3.4], [2.55, 9.48, 8.89]], "Zn": [[8.24, 2.34, 3.9], [7.39, 8.07, 5.62], [1.58, 8.52, 5.91], [10.22, 0.64, 8.45], [0.28, 3.26, 6.73], [7.43, 7.81, 2.66], [0.74, 6.26, 7.62]]}}, "density": {"method": "The volume that VASP's r²SCAN+rVV10 gave after the learned potential's quench.", "known_error": "It was 4% from the measured density (root mean square) in 45 oxide glasses and dense films.", "g_per_cm3": 6.2}, "thermal_conductivity": {"method": "Calculated by the harmonic theory of Allen and Feldman, in r²SCAN+rVV10 without spin, by our plane-wave PAW DFT code. That relaxed the cell's atoms again at its volume, to 0.003 eV/Å, and found its force constants by perturbation theory, at 500 eV and Γ. They were interpolated to 4×4×4 wavevectors, with the long-ranged forces of the Born charges. A mode's diffusivity sums its couplings to the others by the heat flux, and we gave that sum's delta function a Gaussian's standard deviation of 1 meV, which is four spacings of the lower half of the modes. The modes have Bose–Einstein statistics, and the structure is frozen at every temperature. Anharmonicity, the long free paths of sound waves, any electrons' heat and a film's interfaces are left out.", "known_error": "It usually reads low, and it failed its check on films. For about 55 bulk oxide glasses at room temperature, it gave a median 0.8 of the measured value, and 0.65 to 1.1 for eight in ten. About a quarter of those were measured as diffusivities, which we multiplied by our own heat capacities. For 19 oxide and nitride films the median was 0.8 too, but that range was 0.5 to 1.6, and it predicted the changes between one laboratory's films no better than assuming none. In–Zn and In–Ga–Zn oxides read 0.45 to 0.75, and no oxide of Hf or Zr could be checked. Other temperatures are nearly unchecked, and the cold values can be much lower still, as Si₃N₄'s was at 100 K.", "at_300_k_w_per_m_k": 0.741, "along_x_y_and_z_at_300_k_w_per_m_k": [0.684, 0.771, 0.769], "by_temperature_w_per_m_k": {"100 K": 0.412, "150 K": 0.543, "200 K": 0.634, "250 K": 0.697, "300 K": 0.741, "400 K": 0.795, "500 K": 0.825, "600 K": 0.842}}, "dielectric_response": {"method": "Perturbation theory in r²SCAN+rVV10 by our DFT code, on a shifted 2×2×2 mesh, with the ions' part from the harmonic modes at Γ. One soft mode can dominate that part in a cell.", "known_error": "These weren't themselves checked against measurements. In 356 oxide cells both constants were a median 2% above those of a method in VASP, whose static constant erred by about 25% against measured oxides. That one was 1.6 to 1.8 times too high for five of nine films with much La or Zr, and only 0.4 to 0.6 of the four highest measured constants, those of Nb₂O₅, SrTa₂O₆, LaLuO₃ and a bismuth borate.", "electronic_dielectric_constant": 4.11, "static_dielectric_constant": 14.9, "mean_born_charges_e": {"Ga": 2.95, "In": 3.24, "O": -2.06, "Sn": 4.02, "Zn": 2.23}}, "run_times": ["r²SCAN+rVV10 relaxation, perturbation theory with a field and Allen–Feldman sums in our DFT code (102 atoms): 627 s on 16 vCPUs (AMD EPYC)."]}